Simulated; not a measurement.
{"formula": "CsAg2Hg2F7", "space_group": "I4/mmm", "property": "relaxed structure and formation energy", "method": {"name": "r²SCAN", "program": "our DFT code", "known_error": "On oxides and halides in our tests, it missed measured formation enthalpies by 0.07 eV per atom and volumes by 1% on average. Its competing phases and elements may have used any of our builds. Put on one zero, their energies agreed within 0.13 meV per atom in nine of ten, but about one magnetic run in fifty ended in another state."}, "notes": ["A learned potential took the relaxation's first steps, and DFT finished it. No distortion of lower symmetry was looked for, except any that an order of spins or orbitals brings, so the crystal may be unstable against one.", "The hull is built from a list of measured and predicted phases of these elements, in the same method. Most of those were relaxed by a learned potential and then loosely by DFT, which in a few left the potential's cell as it was.", "In our tests the cohesive energies of 22 transition metals missed by 0.4 eV per atom on average, and a compound carries its elements' errors in proportion.", "A label such as F1 counts that element's sites, in the structure's order.", "The formation energy is relative to bcc Cs, fcc Ag, solid Hg and F₂ molecules.", "Our list of phases has no other structure of this formula, so none was compared.", "r²SCAN puts Cu's and Ag's filled d levels too high, so such a compound's gap is typically 1 to 2 eV too narrow, and can close."], "caution": "Some of these results are doubtful; see the notes after them.", "values": {"formation_energy_eV_per_atom": -1.658, "energy_above_hull_meV_per_atom": 50, "cohesive_energy_eV_per_atom": 2.78, "band_gap_eV": 0.0, "states_at_fermi_level_per_eV_per_atom": 0.03, "unenhanced_sommerfeld_coefficient_mJ_per_K2_per_mol_of_atoms": 0.06, "density_g_per_cm3": 6.84, "volume_Å3_per_atom": 17.85, "magnetic_order": "none", "formation_energy_with_spin_orbit_eV_per_atom": -1.646, "band_gap_with_spin_orbit_eV": 0.0, "states_at_fermi_level_with_spin_orbit_per_eV_per_atom": null, "dimensions_of_bonding": 3, "is_polar": false, "nearest_neighbours_Å": {"Hg–F": 2.23, "Ag–F": 2.37, "Cs–F": 3.27}, "neighbours": {"Cs": "12 F (8 at 3.27 and 4 at 3.32 Å) [CsF₁₂ cuboctahedron]", "Ag": "6 F (4 at 2.37 and 2 at 2.57 Å) [AgF₆ octahedron, angles 82 to 98°]", "Hg": "6 F (1 at 2.23, 1 at 2.28 and 4 at 2.35 Å) [HgF₆ octahedron]", "F1": "2 Hg at 2.23 Å (180° apart) and 4 Cs at 3.32 Å", "F2": "1 Hg at 2.28 Å and 4 Ag at 2.37 Å", "F3": "2 Hg at 2.35 Å, 1 Ag at 2.57 Å and 2 Cs at 3.27 Å"}, "shortest_distances_of_other_pairs_Å": {"Ag–Ag": 3.32, "Ag–Hg": 3.51}, "lowest_mixture_of_other_formulas": [{"formula": "CsHgF3", "space_group": "Pm-3m", "share_of_atoms": 0.417, "formation_energy_eV_per_atom": -2.203, "structure_is_from": "the Materials Project"}, {"formula": "AgF", "space_group": "P6_3/mmc", "share_of_atoms": 0.333, "formation_energy_eV_per_atom": -1.159, "structure_is_from": "our own calculations"}, {"formula": "HgF2", "space_group": "Fm-3m", "share_of_atoms": 0.25, "formation_energy_eV_per_atom": -1.614, "structure_is_from": "the Materials Project"}], "energy_above_that_mixture_meV_per_atom": 50}, "structure": {"cell": {"a": 4.702, "c": 19.378}, "sites": [["Cs", "2a", 0, 0, 0], ["Ag", "4d", 0, 0.5, 0.25], ["Hg", "4e", 0, 0, 0.3848], ["F", "2b", 0, 0, 0.5], ["F", "4e", 0, 0, 0.2671], ["F", "8g", 0, 0.5, 0.1171]], "relaxed_in": "r²SCAN", "before_relaxation": {"source": "a calculated one from the Alexandria database", "space_group": "I4/mmm", "cell": {"a": 4.786, "c": 19.823}, "sites": [["Cs", "2a", 0, 0, 0], ["Ag", "4d", 0, 0.5, 0.25], ["Hg", "4e", 0, 0, 0.3854], ["F", "2b", 0, 0, 0.5], ["F", "4e", 0, 0, 0.2683], ["F", "8g", 0, 0.5, 0.1172]]}}, "notes_on_the_results": {"notes": ["The values with spin–orbit coupling rest on a further run, with no atom moved. All the others leave it out. In our tests on six compounds, our DFT code and VASP differed by 0.01 eV per atom on average in the coupling's effect on the formation energy. The states vary steeply with energy near the Fermi level, so their average can be far from the density at that level itself.", "The states at the Fermi level are averaged over about 0.1 eV. Its bands overlap so little that this average may be what gives it most of them, so they and the Sommerfeld coefficient are only rough.", "Through its 6 F, Ag shares edges with 4 Ag and 4 Hg, and corners with 4 Ag (Ag–F–Ag 164°). Through its 6 F, Hg shares edges with 4 Ag, and corners with 5 Hg (Hg–F–Hg 178 to 180°). That count leaves out Cs.", "The AgF in the mixture lies 20 meV per atom below a measured form, which is in space group Fm-3m (COD 9008598).", "No lower state came from starting with parallel or opposed spins.", "Any gap is under 0.05 eV, as the valence and conduction bands touch or nearly do. They are at most 0.03 eV apart.", "With spin–orbit coupling it has no gap, as the valence and conduction bands touch."]}, "run_times": {"relaxation_and_ground_state": ["The learned potential PET-MAD, first guess at the structure, which DFT may not use (12 atoms): 11 s on 4 vCPUs (Intel Xeon).", "Our DFT code, r²SCAN single point, 9 runs: from 6 s (12 atoms, 128 k-points, light settings) to 21 s (12 atoms, 512 k-points) on 4 vCPUs, summing to 1.8 min.", "Our DFT code, r²SCAN single point, 2 runs (24 atoms, spin-polarised, light settings): 6 s (72 k-points) and 7 s (64 k-points) on 16 vCPUs.", "Our DFT code, r²SCAN relaxation (12 atoms, 243 k-points, 5 steps): 8 s on 16 vCPUs (Intel Xeon).", "Our DFT code, r²SCAN single point with band energies, 2 runs (12 atoms, 243 k-points): 12 s (bands at 346 k-points) and 14 s (bands at 127 k-points) on 16 vCPUs (Intel Xeon).", "Our DFT code, r²SCAN single point with band energies (12 atoms, 243 k-points, bands at 21 k-points): 10 s on 4 vCPUs (AMD EPYC).", "Our DFT code, r²SCAN single point with density of states (12 atoms, 147 k-points, 1,176-point k-mesh for the density of states): 8 s on 16 vCPUs (Intel Xeon).", "Our DFT code, r²SCAN+SOC single point with density of states (12 atoms, 147 k-points, 1,176-point k-mesh for the density of states): 2.2 min on 16 vCPUs (Intel Xeon).", "Our DFT code, r²SCAN+SOC single point with band energies (12 atoms, 147 k-points, bands at 10 k-points): 8 s on 16 vCPUs (Intel Xeon).", "Together these used 61 vCPU-minutes."]}}